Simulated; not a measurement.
{"formula": "HfNb2As", "space_group": "Cmcm", "property": "optical response and colour of a metal", "method": {"name": "r²SCAN", "program": "dft", "known_error": "In our tests on 21 metals, its reflectance near 633 nm missed the measured one by 4 percentage points in the median, but by 19 to 28 in copper, TiN and AuAl₂, and in an earlier test by 38 in VN."}, "notes": ["The spectrum is that of independent particles, without local fields or spin–orbit coupling. The free electrons' damping isn't calculated, but taken as 0.1 eV. The transitions between bands are smeared by 0.1 eV, and their lifetimes, which would smooth peaks and dips, are left out.", "A reflectance is a flat surface's at normal incidence, and the colour is that of its mirror reflection in daylight. They and ε are means over polarisations. The film is free-standing and has that mean ε, and the sunlight is AM1.5G. The sphere is far smaller than the wavelength, and a value for a range is a mean over photon energy.", "The lowest plasmon is taken as the first energy at which ε₁ rises through zero with an ε₂ under 2, or under 5 if that zero is sharp. The strongest peak of energy loss can lie far higher. Over 8 eV ε₁ often grazes zero, so the plasmon can be many eV wide, and another zero could have counted. Its energy hasn't been tested against measurement."], "values": {"unscreened_plasma_energy_of_free_electrons_eV": 3.67, "least_unscreened_plasma_energy_over_polarisations_eV": 3.53, "polarisation_of_plasmon_and_onset": "none, as they are those of the mean ε", "lowest_plasmon_eV": 20.09, "interband_onset_eV": null, "reflectance_percent": {"450 nm": 49, "550 nm": 51, "633 nm": 51, "650 nm": 52}, "permittivity_at_633_nm": {"ε1": 5.9, "ε2": 21}, "interband_ε2": {"0.5 eV": 32, "0.75 eV": 36, "1 eV": 32, "1.25 eV": 30, "1.5 eV": 26, "2 eV": 21, "3 eV": 16, "5 eV": 12}, "colour_CIELAB": {"L*": 77, "a*": -1, "b*": 2, "C*": 2}, "sunlight_absorbed_by_an_opaque_piece_percent": 46, "daylight_through_a_10_nm_film_percent": 21, "width_of_hyperbolic_range_eV": 0.0, "absorption_of_a_small_sphere_in_water_um2_per_um3": {"400 to 700 nm": 12, "700 to 1350 nm": 4.5}, "mean_interband_ε2_from_800_to_2500_nm": 31}, "structure": {"cell": {"a": 3.552, "b": 10.037, "c": 8.235}, "sites": [["Hf", "4c", 0, 0.0389, 0.25], ["Nb", "8f", 0, 0.3537, 0.0515], ["As", "4c", 0, 0.7531, 0.25]], "relaxed_in": "r²SCAN", "starting_structure": "a calculated one from the Alexandria database"}, "ground_state": {"method": "r²SCAN", "program": "dft", "energy_above_hull_meV_per_atom": 42, "magnetic_order": "none"}, "notes_on_the_results": {"notes": ["The free electrons' plasma energy is 3.67 eV (3.7 along a, 3.5 along b and 3.8 along c). The mean ε₁ first rises through zero at 0.56 eV, but with an ε₂ of 40 that is too damped to count as a plasmon. The lowest zero that is sharp, or has little loss, is the plasmon at 20.09 eV.", "Up to 8 eV, the mean ε₂ of the transitions between bands has a local peak of 36 at 0.8 eV. It is already over 1 at 0.3 eV, the lowest energy that is looked at, so no onset is given. A clear window, in which it stays under 1 just above the plasmon, is looked for only where the plasmon lies under 5 eV.", "At 633 nm, depending on the polarisation, it reflects 51% along a, 53% along b and 49% along c, a contrast of 4 points.", "The absorption of a small sphere of it in water has no strong, clear peak between 0.5 and 5 eV, but rises to 43 μm² per μm³ by 5 eV. The sphere's plasmon needs ε₁ near −3.5 and a small ε₂.", "From 4.17 eV to 4.70 eV, ε₁ is negative for one polarisation and positive for another, and that is the widest of several such stretches. But to count as hyperbolic it has to be larger in size than ε₂ in both, and no such range is 0.05 eV wide. Within that stretch it comes nearest at 4.43 eV, where ε is −0.78 + 12i along a, −0.59 + 13i along b and 0.87 + 13i along c."]}, "run_times": {"this_property": ["r²SCAN single point with independent-particle optics (8 atoms, 432 k-points, 216-point k-mesh for the optics, 142 bands, k·p interpolation between the k-points): 1.7 min on 4 vCPUs (AMD EPYC)."]}}